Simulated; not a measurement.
{"formula": "Ti4PdCu", "space_group": "Cmmm", "property": "Bader charges", "method": {"name": "r²SCAN, with Bader's analysis of the density", "program": "our DFT code", "known_error": "In our tests on over 100 crystals, our DFT code's and VASP's mean charges of an element differed by 0.01 e in the median, and by about 0.3 e at most, in perchlorates, where our DFT code's match a calculation with all the electrons."}, "notes": ["A Bader charge is not an oxidation state: in a salt it's usually smaller, and in an alloy it also counts how the atoms share the space.", "Our own script averages the atoms' charges, and gives any maximum of the density on a bond between two like atoms of a non-metal or metalloid to those atoms.", "Electrons between the atoms, as in an electride, count as an atom's unless the density has a maximum there."], "caution": "Some of these results are doubtful; see the notes after them.", "values": {"mean_charges_e": {"Ti": null, "Pd": -1.51, "Cu": -0.94}, "mean_basin_volumes_Å3": {"Ti": 13.1, "Pd": 21.9, "Cu": 17.2}, "electrons_outside_the_atoms_per_formula_unit": null}, "structure": {"cell": {"a": 4.138, "b": 10.972, "c": 4.136}, "sites": [["Ti", "4i", 0, 0.337, 0], ["Ti", "4j", 0, 0.1645, 0.5], ["Pd", "2a", 0, 0, 0], ["Cu", "2c", 0.5, 0, 0.5]], "relaxed_in": "r²SCAN", "starting_structure": "a calculated one from the Open Quantum Materials Database"}, "ground_state": {"method": "r²SCAN", "program": "our DFT code", "energy_above_hull_meV_per_atom": 10, "magnetic_order": "none"}, "notes_on_the_results": {"notes": ["The density has maxima away from the nuclei, whose 0.58 electrons per formula unit belong to no atom.", "Some are so faint that a small change of the density could remove them. Ti has +0.76 e with them and about +0.61 without, so its charge is not settled.", "The basins leave out 3% of the cell, where the density is under 0.001 electrons per bohr³ or belongs to no atom."]}, "run_times": {"this_property": ["Our DFT code, r²SCAN single point with Bader charges (6 atoms, 864 k-points): 41 s on 4 vCPUs (AMD EPYC)."]}}